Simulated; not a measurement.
{"formula": "RhPdSn4", "space_group": "P4/mmm", "property": "relaxed structure and formation energy", "method": {"name": "r²SCAN", "program": "dft", "known_error": "On alloys and other crystals with few anions or none in our tests, it missed measured formation enthalpies by 0.05 eV per atom and volumes by 1.5% on average. Its competing phases and elements may have used any of our builds. Put on one zero, their energies agreed within 0.13 meV per atom in nine of ten, but about one magnetic run in fifty ended in another state."}, "notes": ["A learned potential took the relaxation's first steps, and DFT finished it. No distortion of lower symmetry was looked for, except any that an order of spins or orbitals brings, so the crystal may be unstable against one.", "The values with spin–orbit coupling rest on a further run, with no atom moved. All the others leave it out.", "The hull is built from a list of measured and predicted phases of these elements, in the same method. Most of those were relaxed by a learned potential and then loosely by DFT, which in a few left the potential's cell as it was.", "In our tests the cohesive energies of 22 transition metals missed by 0.4 eV per atom on average, and a compound carries its elements' errors in proportion.", "The states at the Fermi level are averaged over about 0.1 eV.", "The formation energy is relative to fcc Rh, fcc Pd (ferromagnetic in r²SCAN, unlike the real metal; the moments lower that metal by about 10 meV per Pd atom) and grey Sn.", "Our list of phases has no other structure of this formula, so none was compared.", "r²SCAN puts grey tin, the reference for Sn, about 0.1 eV per atom too far below white tin, the metal (against the real difference in Mehl et al., arXiv:2010.07168). So a metal's formation energy can be about 0.1 eV too high for each Sn atom, as our fit to measured intermetallics also finds, with a wide scatter. That changes its energy above the hull only where elemental Sn is a competing phase."], "values": {"formation_energy_eV_per_atom": -0.373, "energy_above_hull_meV_per_atom": 0, "cohesive_energy_eV_per_atom": 4.14, "band_gap_eV": 0.0, "states_at_fermi_level_per_eV_per_atom": 0.36, "unenhanced_sommerfeld_coefficient_mJ_per_K2_per_mol_of_atoms": 0.85, "density_g_per_cm3": 8.65, "volume_Å3_per_atom": 21.89, "magnetic_order": "none", "formation_energy_with_spin_orbit_eV_per_atom": -0.369, "band_gap_with_spin_orbit_eV": 0.0, "states_at_fermi_level_with_spin_orbit_per_eV_per_atom": 0.36, "dimensions_of_bonding": 3, "is_polar": false, "nearest_neighbours_Å": {"Rh–Sn": 2.76, "Pd–Sn": 2.79}, "neighbours": {"Rh": "8 Sn at 2.76 Å [cube]", "Pd": "8 Sn at 2.79 Å [cube]", "Sn": "2 Rh at 2.76 Å, 2 Pd at 2.79 Å and 6 Sn (1 at 3.15, 4 at 3.20 and 1 at 3.25 Å)"}, "lowest_mixture_of_other_formulas": [{"formula": "PdSn2", "space_group": "Fm-3m", "share_of_atoms": 0.5, "formation_energy_eV_per_atom": -0.338, "structure_is_by_analogy": true}, {"formula": "RhSn2", "space_group": "Fm-3m", "share_of_atoms": 0.5, "formation_energy_eV_per_atom": -0.407, "structure_is_by_analogy": true}], "energy_above_that_mixture_meV_per_atom": 0}, "structure": {"cell": {"a": 4.529, "c": 6.402}, "sites": [["Rh", "1a", 0, 0, 0], ["Pd", "1d", 0.5, 0.5, 0.5], ["Sn", "4i", 0, 0.5, 0.2458]], "relaxed_in": "r²SCAN", "before_relaxation": {"source": "a calculated one from the Alexandria database", "space_group": "P4/mmm", "cell": {"a": 4.584, "c": 6.428}, "sites": [["Rh", "1a", 0, 0, 0], ["Pd", "1d", 0.5, 0.5, 0.5], ["Sn", "4i", 0, 0.5, 0.2456]]}}, "notes_on_the_results": {"notes": ["The PdSn₂ in the mixture lies 7 meV per atom below a measured form, which is in space group I4_1/acd (COD 1536200).", "The relaxed crystal is itself among the listed phases, one from Alexandria.", "No lower state came from starting with parallel or opposed spins."]}, "run_times": {"relaxation_and_ground_state": ["The learned potential PET-MAD, first guess at the structure, which DFT may not use (6 atoms): 19 s on 4 vCPUs (AMD EPYC).", "r²SCAN single point, 10 runs: from 5 s (6 atoms, 256 k-points, light settings) to 34 s (12 atoms, 128 k-points, spin-polarised, light settings) on 4 vCPUs (AMD EPYC), summing to 2.3 min.", "r²SCAN relaxation (6 atoms, 256 k-points, 3 steps): 10 s on 4 vCPUs (AMD EPYC).", "r²SCAN single point with band energies (6 atoms, 360 k-points, bands at 160 k-points): 14 s on 4 vCPUs (AMD EPYC).", "r²SCAN single point with density of states (6 atoms, 245 k-points, 1,960-point k-mesh for the density of states): 14 s on 4 vCPUs (AMD EPYC).", "r²SCAN+SOC single point with density of states (6 atoms, 245 k-points, 1,960-point k-mesh for the density of states): 17 s on 16 vCPUs (AMD EPYC).", "Together these used 18 vCPU-minutes."]}}